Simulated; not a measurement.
{"material": "amorphous LaScO₃ on 4H-SiC", "family": "amorphous insulators on GaN and silicon carbide", "design": {"channel": "4H-SiC", "host": "La", "guest": "Sc", "share": 0.5, "nitrogen": 0}, "what": "one periodic stack of amorphous LaScO₃ and 4H-SiC(0001), with two interfaces", "formula": "La18Sc18C120H24O66Si120", "method": "Quenched from the melt with the learned potential PET-MAD, and partly relaxed in r²SCAN with the channel's inner planes held. The barriers use this stack's line-up, HSE06 edges for the channel, and dielectric-dependent PBE0 edges for the vibrating glass. The channel is two mirrored halves, whose backs are capped with hydrogen and face each other across a gap.", "check_against_measurements": {"summary": "Barriers for holes were compared with 18 photoemission values from three groups, mostly of simple oxides on GaN. A change of insulator within one group's values was 0.63 eV off, against 1.03 eV for predicting no change, but among the metal oxides alone it was hardly better than predicting no change. Barriers for electrons failed the same check (1.6 eV off, no better than no change), and oxynitrides, the interface's own dipole and the other properties are unchecked.", "properties": {"barrier for holes": {"bar": "missed, with an error in a change of 0.63 eV, where 0.5 was allowed and predicting no change gives 1.03", "least_change_taken_as_resolved": "0.65 eV"}}, "failed": {"barrier for electrons": "an error in a change of 1.63 eV, against a bar of 0.50 and 1.60 for predicting no change"}}, "known_limit": "Against 12 measured cases on GaN and SiC, ten of this method's conduction edges were within about 0.8 eV, as often high as low. MgO's was about 3 eV too low, and that of an oxide of Al and Ti 1.5 eV too high. So a change in the barrier for electrons between insulators was no better than predicting none.", "caveats": ["By our own rule, a cell is partly crystallised if its cations' strongest Bragg peak is over half a perfect crystal's. Glassy ones have 0.15 to 0.4 of it, and some lie between.", "The hybrid's gaps of these glasses can miss those of real films by about 2 eV either way. Silica's is 9.9 eV against a measured 8.9 (Afanas'ev and Stesmans, 2000), and MgO's barriers on GaN are 2.3 eV for holes and 0.1 for electrons, against a measured 1.2 and 2.8 (Supardan and colleagues, 2019)."], "quench_ps": 13.8, "partly_crystallised": false, "strongest_bragg_peak_of_the_cations": 0.362, "barriers_ev": {"electrons": -0.127, "holes": 2.445}, "r2scan_gap_at_one_k_point_ev": 1.73, "largest_force_left_ev_angstrom": 0.102, "structure_from_learned_potential": {"lattice_angstrom": [[9.228, 5.328, 0.0], [-9.228, 5.328, 0.0], [0.0, 0.0, 45.642]], "sites_fractional": [["Si", 0.0008, 0.5, 0.6041], ["Si", 0.1645, 0.8325, 0.6002], ["Si", 0.9999, 0.9996, 0.6001], ["Si", 0.1679, 0.332, 0.6006], ["Si", 0.3347, 0.666, 0.6001], ["Si", 0.3321, 0.1665, 0.6001], ["Si", 0.5009, 0.4991, 0.6004], ["Si", 0.6649, 0.834, 0.6006], ["Si", 0.4933, 0.9952, 0.5992], ["Si", 0.6646, 0.3281, 0.6014], ["Si", 0.8326, 0.668, 0.6021], ["Si", 0.8315, 0.1654, 0.6004], ["C", 0.1658, 0.665, 0.5879], ["C", 0.3295, 0.9994, 0.586], ["C", 0.1657, 0.1658, 0.5863], ["C", 0.3341, 0.4989, 0.5867], ["C", 0.4994, 0.8317, 0.586], ["C", 0.5002, 0.3326, 0.587], ["C", 0.6664, 0.6671, 0.5873], ["C", 0.8325, 0.9991, 0.587], ["C", 0.6641, 0.1633, 0.5866], ["C", 0.8335, 0.4995, 0.5889], ["C", 0.9979, 0.8318, 0.5867], ["C", 0.0002, 0.3342, 0.588], ["Si", 0.1659, 0.6658, 0.5459], ["Si", 0.3324, 1.0, 0.545], ["Si", 0.1664, 0.1665, 0.5452], ["Si", 0.3335, 0.4998, 0.5453], ["Si", 0.5, 0.8329, 0.545], ["Si", 0.5002, 0.3333, 0.5455], ["Si", 0.6667, 0.6668, 0.5456], ["Si", 0.833, 0.9998, 0.5454], ["Si", 0.6663, 0.1663, 0.5453], ["Si", 0.8338, 0.5001, 0.5464], ["Si", 0.9994, 0.8328, 0.5454], ["Si", 1.0, 0.334, 0.546], ["C", 0.1667, 0.5, 0.5316], ["C", 0.3333, 0.8333, 0.5316], ["C", 0.1667, 1.0, 0.5316], ["C", 0.3333, 0.3333, 0.5316], ["C", 0.5, 0.6667, 0.5316], ["C", 0.5, 0.1667, 0.5316], ["C", 0.6667, 0.5, 0.5316], ["C", 0.8333, 0.8333, 0.5316], ["C", 0.6667, 1.0, 0.5316], ["C", 0.8333, 0.3333, 0.5316], ["C", 0.0, 0.6667, 0.5316], ["C", 0.0, 0.1667, 0.5316], ["Si", 0.1667, 0.5, 0.4901], ["Si", 0.3333, 0.8333, 0.4901], ["Si", 0.1667, 1.0, 0.4901], ["Si", 0.3333, 0.3333, 0.4901], ["Si", 0.5, 0.6667, 0.4901], ["Si", 0.5, 0.1667, 0.4901], ["Si", 0.6667, 0.5, 0.4901], ["Si", 0.8333, 0.8333, 0.4901], ["Si", 0.6667, 1.0, 0.4901], ["Si", 0.8333, 0.3333, 0.4901], ["Si", 0.0, 0.6667, 0.4901], ["Si", 0.0, 0.1667, 0.4901], ["C", 0.1667, 0.6667, 0.4763], ["C", 0.3333, 0.0, 0.4763], ["C", 0.1667, 0.1667, 0.4763], ["C", 0.3333, 0.5, 0.4763], ["C", 0.5, 0.8333, 0.4763], ["C", 0.5, 0.3333, 0.4763], ["C", 0.6667, 0.6667, 0.4763], ["C", 0.8333, 0.0, 0.4763], ["C", 0.6667, 0.1667, 0.4763], ["C", 0.8333, 0.5, 0.4763], ["C", 0.0, 0.8333, 0.4763], ["C", 0.0, 0.3333, 0.4763], ["Si", 0.1667, 0.6667, 0.4349], ["Si", 0.3333, 0.0, 0.4349], ["Si", 0.1667, 0.1667, 0.4349], ["Si", 0.3333, 0.5, 0.4349], ["Si", 0.5, 0.8333, 0.4349], ["Si", 0.5, 0.3333, 0.4349], ["Si", 0.6667, 0.6667, 0.4349], ["Si", 0.8333, 0.0, 0.4349], ["Si", 0.6667, 0.1667, 0.4349], ["Si", 0.8333, 0.5, 0.4349], ["Si", 0.0, 0.8333, 0.4349], ["Si", 0.0, 0.3333, 0.4349], ["C", 1.0, 0.5, 0.4212], ["C", 0.1667, 0.8333, 0.4212], ["C", 0.0, 0.0, 0.4212], ["C", 0.1667, 0.3333, 0.4212], ["C", 0.3333, 0.6667, 0.4212], ["C", 0.3333, 0.1667, 0.4212], ["C", 0.5, 0.5, 0.4212], ["C", 0.6667, 0.8333, 0.4212], ["C", 0.5, 1.0, 0.4212], ["C", 0.6667, 0.3333, 0.4212], ["C", 0.8333, 0.6667, 0.4212], ["C", 0.8333, 0.1667, 0.4212], ["Si", 1.0, 0.5, 0.3798], ["Si", 0.1667, 0.8333, 0.3798], ["Si", 0.0, 0.0, 0.3798], ["Si", 0.1667, 0.3333, 0.3798], ["Si", 0.3333, 0.6667, 0.3798], ["Si", 0.3333, 0.1667, 0.3798], ["Si", 0.5, 0.5, 0.3798], ["Si", 0.6667, 0.8333, 0.3798], ["Si", 0.5, 1.0, 0.3798], ["Si", 0.6667, 0.3333, 0.3798], ["Si", 0.8333, 0.6667, 0.3798], ["Si", 0.8333, 0.1667, 0.3798], ["C", 0.1667, 0.6667, 0.3659], ["C", 0.3333, 0.0, 0.3659], ["C", 0.1667, 0.1667, 0.3659], ["C", 0.3333, 0.5, 0.3659], ["C", 0.5, 0.8333, 0.3659], ["C", 0.5, 0.3333, 0.3659], ["C", 0.6667, 0.6667, 0.3659], ["C", 0.8333, 0.0, 0.3659], ["C", 0.6667, 0.1667, 0.3659], ["C", 0.8333, 0.5, 0.3659], ["C", 0.0, 0.8333, 0.3659], ["C", 0.0, 0.3333, 0.3659], ["H", 0.1667, 0.6667, 0.3425], ["H", 0.3333, 0.0, 0.3425], ["H", 0.1667, 0.1667, 0.3425], ["H", 0.3333, 0.5, 0.3425], ["H", 0.5, 0.8333, 0.3425], ["H", 0.5, 0.3333, 0.3425], ["H", 0.6667, 0.6667, 0.3425], ["H", 0.8333, 0.0, 0.3425], ["H", 0.6667, 0.1667, 0.3425], ["H", 0.8333, 0.5, 0.3425], ["H", 0.0, 0.8333, 0.3425], ["H", 0.0, 0.3333, 0.3425], ["Si", 0.0019, 0.5057, 0.0004], ["Si", 0.1684, 0.8373, 0.0018], ["Si", 0.9977, 0.9985, 0.9997], ["Si", 0.1697, 0.3446, 0.0005], ["Si", 0.3361, 0.6731, 0.9993], ["Si", 0.332, 0.1694, 0.9997], ["Si", 0.5015, 0.5064, 0.999], ["Si", 0.6692, 0.8376, 0.9989], ["Si", 0.5059, 0.0073, 0.0004], ["Si", 0.6724, 0.3354, 0.9998], ["Si", 0.8319, 0.6704, 0.9998], ["Si", 0.8435, 0.1715, 0.0012], ["C", 0.1695, 0.6705, 0.0141], ["C", 0.3362, 0.0051, 0.0137], ["C", 0.1653, 0.1706, 0.0125], ["C", 0.3375, 0.5069, 0.0138], ["C", 0.5029, 0.838, 0.0131], ["C", 0.5022, 0.3369, 0.0123], ["C", 0.6668, 0.6704, 0.0134], ["C", 0.8342, 0.0005, 0.0141], ["C", 0.6734, 0.171, 0.014], ["C", 0.8344, 0.5043, 0.0134], ["C", 0.9999, 0.8348, 0.0143], ["C", 0.0036, 0.3409, 0.0148], ["Si", 0.1673, 0.667, 0.0553], ["Si", 0.334, 0.0011, 0.0553], ["Si", 0.1662, 0.1672, 0.0547], ["Si", 0.3343, 0.5014, 0.0551], ["Si", 0.5006, 0.8339, 0.0549], ["Si", 0.5004, 0.3341, 0.0546], ["Si", 0.6665, 0.6673, 0.055], ["Si", 0.8331, 0.9995, 0.0552], ["Si", 0.6679, 0.1674, 0.0553], ["Si", 0.8334, 0.5007, 0.0551], ["Si", 0.9995, 0.8334, 0.0554], ["Si", 0.0006, 0.3348, 0.0556], ["C", 0.1667, 0.5, 0.0688], ["C", 0.3333, 0.8333, 0.0688], ["C", 0.1667, 1.0, 0.0688], ["C", 0.3333, 0.3333, 0.0688], ["C", 0.5, 0.6667, 0.0688], ["C", 0.5, 0.1667, 0.0688], ["C", 0.6667, 0.5, 0.0688], ["C", 0.8333, 0.8333, 0.0688], ["C", 0.6667, 1.0, 0.0688], ["C", 0.8333, 0.3333, 0.0688], ["C", 0.0, 0.6667, 0.0688], ["C", 0.0, 0.1667, 0.0688], ["Si", 0.1667, 0.5, 0.1103], ["Si", 0.3333, 0.8333, 0.1103], ["Si", 0.1667, 1.0, 0.1103], ["Si", 0.3333, 0.3333, 0.1103], ["Si", 0.5, 0.6667, 0.1103], ["Si", 0.5, 0.1667, 0.1103], ["Si", 0.6667, 0.5, 0.1103], ["Si", 0.8333, 0.8333, 0.1103], ["Si", 0.6667, 1.0, 0.1103], ["Si", 0.8333, 0.3333, 0.1103], ["Si", 0.0, 0.6667, 0.1103], ["Si", 0.0, 0.1667, 0.1103], ["C", 0.1667, 0.6667, 0.1241], ["C", 0.3333, 0.0, 0.1241], ["C", 0.1667, 0.1667, 0.1241], ["C", 0.3333, 0.5, 0.1241], ["C", 0.5, 0.8333, 0.1241], ["C", 0.5, 0.3333, 0.1241], ["C", 0.6667, 0.6667, 0.1241], ["C", 0.8333, 0.0, 0.1241], ["C", 0.6667, 0.1667, 0.1241], ["C", 0.8333, 0.5, 0.1241], ["C", 0.0, 0.8333, 0.1241], ["C", 0.0, 0.3333, 0.1241], ["Si", 0.1667, 0.6667, 0.1655], ["Si", 0.3333, 0.0, 0.1655], ["Si", 0.1667, 0.1667, 0.1655], ["Si", 0.3333, 0.5, 0.1655], ["Si", 0.5, 0.8333, 0.1655], ["Si", 0.5, 0.3333, 0.1655], ["Si", 0.6667, 0.6667, 0.1655], ["Si", 0.8333, 0.0, 0.1655], ["Si", 0.6667, 0.1667, 0.1655], ["Si", 0.8333, 0.5, 0.1655], ["Si", 0.0, 0.8333, 0.1655], ["Si", 0.0, 0.3333, 0.1655], ["C", 1.0, 0.5, 0.1792], ["C", 0.1667, 0.8333, 0.1792], ["C", 0.0, 0.0, 0.1792], ["C", 0.1667, 0.3333, 0.1792], ["C", 0.3333, 0.6667, 0.1792], ["C", 0.3333, 0.1667, 0.1792], ["C", 0.5, 0.5, 0.1792], ["C", 0.6667, 0.8333, 0.1792], ["C", 0.5, 1.0, 0.1792], ["C", 0.6667, 0.3333, 0.1792], ["C", 0.8333, 0.6667, 0.1792], ["C", 0.8333, 0.1667, 0.1792], ["Si", 1.0, 0.5, 0.2207], ["Si", 0.1667, 0.8333, 0.2207], ["Si", 0.0, 0.0, 0.2207], ["Si", 0.1667, 0.3333, 0.2207], ["Si", 0.3333, 0.6667, 0.2207], ["Si", 0.3333, 0.1667, 0.2207], ["Si", 0.5, 0.5, 0.2207], ["Si", 0.6667, 0.8333, 0.2207], ["Si", 0.5, 1.0, 0.2207], ["Si", 0.6667, 0.3333, 0.2207], ["Si", 0.8333, 0.6667, 0.2207], ["Si", 0.8333, 0.1667, 0.2207], ["C", 0.1667, 0.6667, 0.2345], ["C", 0.3333, 0.0, 0.2345], ["C", 0.1667, 0.1667, 0.2345], ["C", 0.3333, 0.5, 0.2345], ["C", 0.5, 0.8333, 0.2345], ["C", 0.5, 0.3333, 0.2345], ["C", 0.6667, 0.6667, 0.2345], ["C", 0.8333, 0.0, 0.2345], ["C", 0.6667, 0.1667, 0.2345], ["C", 0.8333, 0.5, 0.2345], ["C", 0.0, 0.8333, 0.2345], ["C", 0.0, 0.3333, 0.2345], ["H", 0.1667, 0.6667, 0.2579], ["H", 0.3333, 0.0, 0.2579], ["H", 0.1667, 0.1667, 0.2579], ["H", 0.3333, 0.5, 0.2579], ["H", 0.5, 0.8333, 0.2579], ["H", 0.5, 0.3333, 0.2579], ["H", 0.6667, 0.6667, 0.2579], ["H", 0.8333, 0.0, 0.2579], ["H", 0.6667, 0.1667, 0.2579], ["H", 0.8333, 0.5, 0.2579], ["H", 0.0, 0.8333, 0.2579], ["H", 0.0, 0.3333, 0.2579], ["La", 0.2412, 0.4845, 0.7359], ["O", 0.828, 0.6776, 0.6381], ["O", 0.1643, 0.0576, 0.747], ["Sc", 0.0116, 0.3296, 0.8038], ["O", 0.989, 0.8215, 0.9113], ["O", 0.8284, 0.1622, 0.6363], ["Sc", 0.6779, 0.6452, 0.8608], ["Sc", 0.3445, 0.3361, 0.6643], ["O", 0.8438, 0.5975, 0.8565], ["La", 0.7322, 0.4748, 0.6729], ["O", 0.6739, 0.329, 0.9635], ["O", 0.1607, 0.6169, 0.8445], ["O", 0.5012, 0.5094, 0.9625], ["O", 0.3296, 0.1723, 0.9633], ["O", 0.9034, 0.13, 0.7882], ["O", 0.8423, 0.028, 0.6914], ["O", 0.343, 0.9505, 0.8735], ["O", 0.6582, 0.6965, 0.9044], ["O", 0.2758, 0.8603, 0.784], ["O", 0.1456, 0.6304, 0.7211], ["La", 0.107, 0.1839, 0.9324], ["O", 0.1987, 0.1693, 0.6895], ["O", 0.6591, 0.3152, 0.637], ["O", 0.337, 0.676, 0.9632], ["O", 0.2062, 0.3289, 0.798], ["La", 0.3725, 0.1834, 0.8636], ["Sc", 0.1726, 0.9985, 0.6614], ["Sc", 0.848, 0.5762, 0.8111], ["O", 0.0372, 0.2609, 0.7264], ["La", 0.559, 0.9175, 0.8653], ["O", 0.6618, 0.8345, 0.6373], ["Sc", 0.4995, 0.6874, 0.9335], ["O", 0.5155, 0.0199, 0.9648], ["O", 0.7463, 0.9125, 0.7482], ["La", 0.2536, 0.4548, 0.8658], ["O", 0.761, 0.88, 0.8489], ["La", 0.88, 0.3748, 0.8667], ["O", 0.8831, 0.028, 0.9077], ["La", 0.7199, 0.1276, 0.9302], ["O", 0.8319, 0.6778, 0.9636], ["O", 0.9654, 0.717, 0.7822], ["La", 0.1206, 0.0761, 0.7941], ["O", 0.1769, 0.3296, 0.6364], ["La", 0.3433, 0.9418, 0.9284], ["O", 0.346, 0.6678, 0.636], ["La", 0.0948, 0.7852, 0.8683], ["Sc", 0.6062, 0.7541, 0.7233], ["O", 0.142, 0.6807, 0.9129], ["O", 0.8715, 0.1761, 0.9662], ["O", 0.3198, 0.4968, 0.6869], ["O", 0.1608, 0.8351, 0.6362], ["La", 0.793, 0.1518, 0.7398], ["Sc", 0.9674, 0.0651, 0.8648], ["Sc", 0.0036, 0.6905, 0.942], ["Sc", 0.4563, 0.0473, 0.7911], ["O", 0.4717, 0.2116, 0.9104], ["O", 0.8587, 0.393, 0.8142], ["La", 0.0022, 0.3049, 0.6704], ["Sc", 0.2973, 0.7043, 0.8107], ["O", 0.0059, 0.5195, 0.9644], ["O", 0.1658, 0.8381, 0.9659], ["O", 0.4897, 0.6227, 0.7577], ["O", 0.183, 0.2109, 0.8832], ["O", 0.4734, 0.9778, 0.6342], ["O", 0.6973, 0.1543, 0.8781], ["O", 0.6715, 0.8333, 0.9626], ["Sc", 0.0275, 0.0538, 0.7149], ["O", 0.0078, 0.5009, 0.6407], ["O", 0.9874, 0.9847, 0.9639], ["O", 0.1512, 0.5589, 0.7807], ["O", 0.3242, 0.1695, 0.6362], ["O", 0.7804, 0.277, 0.6962], ["O", 0.3212, 0.9714, 0.6887], ["Sc", 0.8377, 0.8539, 0.6644], ["O", 0.4932, 0.8041, 0.6944], ["Sc", 0.5106, 0.3342, 0.9446], ["O", 0.329, 0.5364, 0.911], ["La", 0.2352, 0.7314, 0.6735], ["O", 0.3871, 0.1821, 0.8075], ["O", 0.5028, 0.3466, 0.6923], ["Sc", 0.1564, 0.5164, 0.9349], ["O", 0.0878, 0.9911, 0.844], ["O", 0.6719, 0.6836, 0.6891], ["O", 0.172, 0.368, 0.9651], ["La", 0.6888, 0.8486, 0.7974], ["La", 0.4559, 0.4555, 0.801], ["O", 0.5589, 0.1244, 0.7545], ["Sc", 0.1171, 0.7099, 0.7595], ["O", 0.5195, 0.8782, 0.9147], ["La", 0.3906, 0.1478, 0.7211], ["O", 0.6915, 0.629, 0.8126], ["O", 0.5013, 0.4992, 0.6371], ["O", 0.4328, 0.6428, 0.8266], ["O", 0.0026, 0.8835, 0.6906], ["O", 0.4848, 0.4457, 0.8555], ["La", 0.6295, 0.0506, 0.6693], ["O", 0.0019, 0.9948, 0.6361], ["Sc", 0.8296, 0.8405, 0.9313], ["Sc", 0.4972, 0.6605, 0.6625], ["O", 0.0034, 0.2614, 0.846], ["O", 0.5213, 0.9263, 0.8131], ["O", 0.0182, 0.3592, 0.9072]]}, "structure_after_r2scan": {"lattice_angstrom": [[9.228, 5.328, 0.0], [-9.228, 5.328, 0.0], [0.0, 0.0, 45.642]], "sites_fractional": [["Si", 0.0005, 0.4987, 0.6039], ["Si", 0.1644, 0.8311, 0.6], ["Si", 0.9997, 0.9981, 0.5999], ["Si", 0.1674, 0.3304, 0.6004], ["Si", 0.3345, 0.6651, 0.5999], ["Si", 0.3318, 0.1652, 0.5998], ["Si", 0.5001, 0.4976, 0.6001], ["Si", 0.6646, 0.8326, 0.6004], ["Si", 0.4935, 0.9945, 0.5989], ["Si", 0.6642, 0.3274, 0.601], ["Si", 0.8321, 0.6662, 0.6018], ["Si", 0.8311, 0.1639, 0.6002], ["C", 0.1657, 0.6639, 0.5878], ["C", 0.3296, 0.9984, 0.586], ["C", 0.1653, 0.1646, 0.5862], ["C", 0.3333, 0.4979, 0.5867], ["C", 0.4993, 0.8309, 0.5859], ["C", 0.4998, 0.3315, 0.5869], ["C", 0.6659, 0.6657, 0.5872], ["C", 0.8324, 0.998, 0.5869], ["C", 0.6642, 0.1627, 0.5865], ["C", 0.8333, 0.4984, 0.5887], ["C", 0.9979, 0.8305, 0.5866], ["C", 0.9997, 0.3328, 0.588], ["Si", 0.1659, 0.6656, 0.5458], ["Si", 0.3323, 0.9998, 0.545], ["Si", 0.1662, 0.1661, 0.5451], ["Si", 0.3334, 0.4996, 0.5453], ["Si", 0.5001, 0.8327, 0.545], ["Si", 0.5, 0.333, 0.5454], ["Si", 0.6665, 0.6665, 0.5456], ["Si", 0.833, 0.9995, 0.5454], ["Si", 0.6663, 0.1661, 0.5453], ["Si", 0.8338, 0.4999, 0.5463], ["Si", 0.9994, 0.8325, 0.5454], ["Si", 0.9999, 0.3337, 0.546], ["C", 0.1667, 0.5, 0.5316], ["C", 0.3333, 0.8333, 0.5316], ["C", 0.1667, 1.0, 0.5316], ["C", 0.3333, 0.3333, 0.5316], ["C", 0.5, 0.6667, 0.5316], ["C", 0.5, 0.1667, 0.5316], ["C", 0.6667, 0.5, 0.5316], ["C", 0.8333, 0.8333, 0.5316], ["C", 0.6667, 1.0, 0.5316], ["C", 0.8333, 0.3333, 0.5316], ["C", 0.0, 0.6667, 0.5316], ["C", 0.0, 0.1667, 0.5316], ["Si", 0.1667, 0.5, 0.4901], ["Si", 0.3333, 0.8333, 0.4901], ["Si", 0.1667, 1.0, 0.4901], ["Si", 0.3333, 0.3333, 0.4901], ["Si", 0.5, 0.6667, 0.4901], ["Si", 0.5, 0.1667, 0.4901], ["Si", 0.6667, 0.5, 0.4901], ["Si", 0.8333, 0.8333, 0.4901], ["Si", 0.6667, 1.0, 0.4901], ["Si", 0.8333, 0.3333, 0.4901], ["Si", 0.0, 0.6667, 0.4901], ["Si", 0.0, 0.1667, 0.4901], ["C", 0.1667, 0.6667, 0.4763], ["C", 0.3333, 0.0, 0.4763], ["C", 0.1667, 0.1667, 0.4763], ["C", 0.3333, 0.5, 0.4763], ["C", 0.5, 0.8333, 0.4763], ["C", 0.5, 0.3333, 0.4763], ["C", 0.6667, 0.6667, 0.4763], ["C", 0.8333, 0.0, 0.4763], ["C", 0.6667, 0.1667, 0.4763], ["C", 0.8333, 0.5, 0.4763], ["C", 0.0, 0.8333, 0.4763], ["C", 0.0, 0.3333, 0.4763], ["Si", 0.1667, 0.6667, 0.4349], ["Si", 0.3333, 0.0, 0.4349], ["Si", 0.1667, 0.1667, 0.4349], ["Si", 0.3333, 0.5, 0.4349], ["Si", 0.5, 0.8333, 0.4349], ["Si", 0.5, 0.3333, 0.4349], ["Si", 0.6667, 0.6667, 0.4349], ["Si", 0.8333, 0.0, 0.4349], ["Si", 0.6667, 0.1667, 0.4349], ["Si", 0.8333, 0.5, 0.4349], ["Si", 0.0, 0.8333, 0.4349], ["Si", 0.0, 0.3333, 0.4349], ["C", 1.0, 0.5, 0.4212], ["C", 0.1667, 0.8333, 0.4212], ["C", 0.0, 0.0, 0.4212], ["C", 0.1667, 0.3333, 0.4212], ["C", 0.3333, 0.6667, 0.4212], ["C", 0.3333, 0.1667, 0.4212], ["C", 0.5, 0.5, 0.4212], ["C", 0.6667, 0.8333, 0.4212], ["C", 0.5, 1.0, 0.4212], ["C", 0.6667, 0.3333, 0.4212], ["C", 0.8333, 0.6667, 0.4212], ["C", 0.8333, 0.1667, 0.4212], ["Si", 1.0, 0.5, 0.3798], ["Si", 0.1667, 0.8333, 0.3798], ["Si", 0.0, 0.0, 0.3798], ["Si", 0.1667, 0.3333, 0.3798], ["Si", 0.3333, 0.6667, 0.3798], ["Si", 0.3333, 0.1667, 0.3798], ["Si", 0.5, 0.5, 0.3798], ["Si", 0.6667, 0.8333, 0.3798], ["Si", 0.5, 1.0, 0.3798], ["Si", 0.6667, 0.3333, 0.3798], ["Si", 0.8333, 0.6667, 0.3798], ["Si", 0.8333, 0.1667, 0.3798], ["C", 0.1667, 0.6667, 0.3659], ["C", 0.3333, 0.0, 0.3659], ["C", 0.1667, 0.1667, 0.3659], ["C", 0.3333, 0.5, 0.3659], ["C", 0.5, 0.8333, 0.3659], ["C", 0.5, 0.3333, 0.3659], ["C", 0.6667, 0.6667, 0.3659], ["C", 0.8333, 0.0, 0.3659], ["C", 0.6667, 0.1667, 0.3659], ["C", 0.8333, 0.5, 0.3659], ["C", 0.0, 0.8333, 0.3659], ["C", 0.0, 0.3333, 0.3659], ["H", 0.1667, 0.6667, 0.3425], ["H", 0.3333, 0.0, 0.3425], ["H", 0.1667, 0.1667, 0.3425], ["H", 0.3333, 0.5, 0.3425], ["H", 0.5, 0.8333, 0.3425], ["H", 0.5, 0.3333, 0.3425], ["H", 0.6667, 0.6667, 0.3425], ["H", 0.8333, 0.0, 0.3425], ["H", 0.6667, 0.1667, 0.3425], ["H", 0.8333, 0.5, 0.3425], ["H", 0.0, 0.8333, 0.3425], ["H", 0.0, 0.3333, 0.3425], ["Si", 0.0003, 0.5036, 0.0003], ["Si", 0.1664, 0.835, 0.0016], ["Si", 0.9961, 0.9965, 0.9996], ["Si", 0.1686, 0.3431, 0.0005], ["Si", 0.3347, 0.6714, 0.9993], ["Si", 0.3292, 0.1666, 0.9994], ["Si", 0.5004, 0.5048, 0.999], ["Si", 0.6678, 0.8356, 0.999], ["Si", 0.5041, 0.0052, 0.0004], ["Si", 0.6712, 0.3339, 0.9996], ["Si", 0.8305, 0.6687, 0.9998], ["Si", 0.8418, 0.1696, 0.0007], ["C", 0.1681, 0.6688, 0.014], ["C", 0.3344, 0.0031, 0.0135], ["C", 0.1639, 0.1691, 0.0124], ["C", 0.3365, 0.5054, 0.0137], ["C", 0.5017, 0.8365, 0.0131], ["C", 0.5006, 0.3349, 0.012], ["C", 0.6658, 0.6688, 0.0134], ["C", 0.8331, 0.9994, 0.0139], ["C", 0.6721, 0.1696, 0.0137], ["C", 0.8331, 0.5027, 0.0133], ["C", 0.9989, 0.8334, 0.0142], ["C", 0.002, 0.3388, 0.0145], ["Si", 0.167, 0.6666, 0.0552], ["Si", 0.3335, 0.0006, 0.0551], ["Si", 0.1658, 0.1668, 0.0547], ["Si", 0.3341, 0.5012, 0.055], ["Si", 0.5004, 0.8336, 0.0548], ["Si", 0.5001, 0.3337, 0.0545], ["Si", 0.6663, 0.667, 0.0549], ["Si", 0.8328, 0.9993, 0.0551], ["Si", 0.6679, 0.1672, 0.0551], ["Si", 0.8331, 0.5003, 0.055], ["Si", 0.9993, 0.8331, 0.0553], ["Si", 0.0003, 0.3345, 0.0554], ["C", 0.1667, 0.5, 0.0688], ["C", 0.3333, 0.8333, 0.0688], ["C", 0.1667, 1.0, 0.0688], ["C", 0.3333, 0.3333, 0.0688], ["C", 0.5, 0.6667, 0.0688], ["C", 0.5, 0.1667, 0.0688], ["C", 0.6667, 0.5, 0.0688], ["C", 0.8333, 0.8333, 0.0688], ["C", 0.6667, 1.0, 0.0688], ["C", 0.8333, 0.3333, 0.0688], ["C", 0.0, 0.6667, 0.0688], ["C", 0.0, 0.1667, 0.0688], ["Si", 0.1667, 0.5, 0.1103], ["Si", 0.3333, 0.8333, 0.1103], ["Si", 0.1667, 1.0, 0.1103], ["Si", 0.3333, 0.3333, 0.1103], ["Si", 0.5, 0.6667, 0.1103], ["Si", 0.5, 0.1667, 0.1103], ["Si", 0.6667, 0.5, 0.1103], ["Si", 0.8333, 0.8333, 0.1103], ["Si", 0.6667, 1.0, 0.1103], ["Si", 0.8333, 0.3333, 0.1103], ["Si", 0.0, 0.6667, 0.1103], ["Si", 0.0, 0.1667, 0.1103], ["C", 0.1667, 0.6667, 0.1241], ["C", 0.3333, 0.0, 0.1241], ["C", 0.1667, 0.1667, 0.1241], ["C", 0.3333, 0.5, 0.1241], ["C", 0.5, 0.8333, 0.1241], ["C", 0.5, 0.3333, 0.1241], ["C", 0.6667, 0.6667, 0.1241], ["C", 0.8333, 0.0, 0.1241], ["C", 0.6667, 0.1667, 0.1241], ["C", 0.8333, 0.5, 0.1241], ["C", 0.0, 0.8333, 0.1241], ["C", 0.0, 0.3333, 0.1241], ["Si", 0.1667, 0.6667, 0.1655], ["Si", 0.3333, 0.0, 0.1655], ["Si", 0.1667, 0.1667, 0.1655], ["Si", 0.3333, 0.5, 0.1655], ["Si", 0.5, 0.8333, 0.1655], ["Si", 0.5, 0.3333, 0.1655], ["Si", 0.6667, 0.6667, 0.1655], ["Si", 0.8333, 0.0, 0.1655], ["Si", 0.6667, 0.1667, 0.1655], ["Si", 0.8333, 0.5, 0.1655], ["Si", 0.0, 0.8333, 0.1655], ["Si", 0.0, 0.3333, 0.1655], ["C", 1.0, 0.5, 0.1792], ["C", 0.1667, 0.8333, 0.1792], ["C", 0.0, 0.0, 0.1792], ["C", 0.1667, 0.3333, 0.1792], ["C", 0.3333, 0.6667, 0.1792], ["C", 0.3333, 0.1667, 0.1792], ["C", 0.5, 0.5, 0.1792], ["C", 0.6667, 0.8333, 0.1792], ["C", 0.5, 1.0, 0.1792], ["C", 0.6667, 0.3333, 0.1792], ["C", 0.8333, 0.6667, 0.1792], ["C", 0.8333, 0.1667, 0.1792], ["Si", 1.0, 0.5, 0.2207], ["Si", 0.1667, 0.8333, 0.2207], ["Si", 0.0, 0.0, 0.2207], ["Si", 0.1667, 0.3333, 0.2207], ["Si", 0.3333, 0.6667, 0.2207], ["Si", 0.3333, 0.1667, 0.2207], ["Si", 0.5, 0.5, 0.2207], ["Si", 0.6667, 0.8333, 0.2207], ["Si", 0.5, 1.0, 0.2207], ["Si", 0.6667, 0.3333, 0.2207], ["Si", 0.8333, 0.6667, 0.2207], ["Si", 0.8333, 0.1667, 0.2207], ["C", 0.1667, 0.6667, 0.2345], ["C", 0.3333, 0.0, 0.2345], ["C", 0.1667, 0.1667, 0.2345], ["C", 0.3333, 0.5, 0.2345], ["C", 0.5, 0.8333, 0.2345], ["C", 0.5, 0.3333, 0.2345], ["C", 0.6667, 0.6667, 0.2345], ["C", 0.8333, 0.0, 0.2345], ["C", 0.6667, 0.1667, 0.2345], ["C", 0.8333, 0.5, 0.2345], ["C", 0.0, 0.8333, 0.2345], ["C", 0.0, 0.3333, 0.2345], ["H", 0.1667, 0.6667, 0.2579], ["H", 0.3333, 0.0, 0.2579], ["H", 0.1667, 0.1667, 0.2579], ["H", 0.3333, 0.5, 0.2579], ["H", 0.5, 0.8333, 0.2579], ["H", 0.5, 0.3333, 0.2579], ["H", 0.6667, 0.6667, 0.2579], ["H", 0.8333, 0.0, 0.2579], ["H", 0.6667, 0.1667, 0.2579], ["H", 0.8333, 0.5, 0.2579], ["H", 0.0, 0.8333, 0.2579], ["H", 0.0, 0.3333, 0.2579], ["La", 0.2371, 0.4748, 0.7357], ["O", 0.8272, 0.6738, 0.6379], ["O", 0.1634, 0.0515, 0.7469], ["Sc", 0.0095, 0.3154, 0.8034], ["O", 0.9851, 0.8157, 0.911], ["O", 0.8272, 0.1594, 0.6362], ["Sc", 0.6776, 0.6365, 0.8609], ["Sc", 0.3438, 0.3321, 0.664], ["O", 0.8428, 0.5875, 0.8563], ["La", 0.7312, 0.4708, 0.6726], ["O", 0.6713, 0.3274, 0.9632], ["O", 0.154, 0.6055, 0.8446], ["O", 0.5001, 0.5071, 0.9624], ["O", 0.324, 0.1681, 0.9629], ["O", 0.9016, 0.1151, 0.7888], ["O", 0.842, 0.0219, 0.6911], ["O", 0.342, 0.943, 0.8734], ["O", 0.6554, 0.6918, 0.9042], ["O", 0.2714, 0.8504, 0.7843], ["O", 0.1403, 0.6212, 0.7207], ["La", 0.096, 0.1797, 0.9329], ["O", 0.1965, 0.1658, 0.6891], ["O", 0.6584, 0.3154, 0.6366], ["O", 0.3354, 0.6743, 0.9631], ["O", 0.2044, 0.3189, 0.7955], ["La", 0.3755, 0.1765, 0.8645], ["Sc", 0.1731, 0.9961, 0.6609], ["Sc", 0.8463, 0.5646, 0.8109], ["O", 0.0338, 0.2539, 0.7265], ["La", 0.5624, 0.9126, 0.8661], ["O", 0.6615, 0.8319, 0.6372], ["Sc", 0.4993, 0.6838, 0.9343], ["O", 0.5123, 0.0176, 0.9648], ["O", 0.7339, 0.9026, 0.7481], ["La", 0.2543, 0.4473, 0.8666], ["O", 0.7596, 0.8698, 0.8487], ["La", 0.8859, 0.37, 0.8662], ["O", 0.8777, 0.0216, 0.907], ["La", 0.7115, 0.1317, 0.9306], ["O", 0.8293, 0.6745, 0.9635], ["O", 0.9588, 0.7019, 0.781], ["La", 0.1198, 0.0656, 0.7942], ["O", 0.1759, 0.3266, 0.6362], ["La", 0.3393, 0.9327, 0.9288], ["O", 0.3465, 0.6666, 0.6359], ["La", 0.0925, 0.7776, 0.8686], ["Sc", 0.6007, 0.7417, 0.723], ["O", 0.1385, 0.6755, 0.9129], ["O", 0.8676, 0.1731, 0.9654], ["O", 0.3172, 0.4931, 0.6867], ["O", 0.1612, 0.8325, 0.6361], ["La", 0.7883, 0.1426, 0.7392], ["Sc", 0.9675, 0.0562, 0.8651], ["Sc", 0.9987, 0.6844, 0.9419], ["Sc", 0.4528, 0.0358, 0.7915], ["O", 0.4795, 0.2036, 0.9114], ["O", 0.8586, 0.3824, 0.8133], ["La", 0.002, 0.3015, 0.67], ["Sc", 0.2917, 0.6936, 0.8109], ["O", 0.0032, 0.5157, 0.9642], ["O", 0.1609, 0.8325, 0.9655], ["O", 0.486, 0.6071, 0.757], ["O", 0.1824, 0.1999, 0.884], ["O", 0.4745, 0.9776, 0.634], ["O", 0.6967, 0.152, 0.8773], ["O", 0.6692, 0.8296, 0.9626], ["Sc", 0.0267, 0.0483, 0.7145], ["O", 0.0076, 0.4983, 0.6406], ["O", 0.9845, 0.981, 0.9637], ["O", 0.1499, 0.5509, 0.7804], ["O", 0.3237, 0.1669, 0.6359], ["O", 0.7768, 0.2701, 0.6964], ["O", 0.3219, 0.9696, 0.6882], ["Sc", 0.8378, 0.8494, 0.6639], ["O", 0.4924, 0.7981, 0.6943], ["Sc", 0.5049, 0.3288, 0.945], ["O", 0.3293, 0.5354, 0.9111], ["La", 0.235, 0.7283, 0.6733], ["O", 0.3862, 0.1734, 0.808], ["O", 0.5002, 0.3413, 0.6923], ["Sc", 0.1566, 0.5148, 0.9353], ["O", 0.0844, 0.9793, 0.844], ["O", 0.6713, 0.6779, 0.6887], ["O", 0.1716, 0.3667, 0.9649], ["La", 0.6862, 0.8397, 0.7973], ["La", 0.4522, 0.4441, 0.8007], ["O", 0.5546, 0.1131, 0.7547], ["Sc", 0.1149, 0.7002, 0.7592], ["O", 0.5181, 0.8751, 0.9151], ["La", 0.3902, 0.1426, 0.7212], ["O", 0.6897, 0.6187, 0.8126], ["O", 0.4991, 0.4962, 0.6368], ["O", 0.424, 0.6269, 0.8258], ["O", 0.0027, 0.8787, 0.6901], ["O", 0.4846, 0.4371, 0.8555], ["La", 0.6281, 0.0447, 0.6688], ["O", 0.0016, 0.9922, 0.636], ["Sc", 0.8267, 0.837, 0.9315], ["Sc", 0.497, 0.6574, 0.6621], ["O", 0.0075, 0.2529, 0.8456], ["O", 0.5173, 0.9143, 0.8135], ["O", 0.0219, 0.3574, 0.9068]]}, "definitions": "The barrier for holes is the channel's valence edge less the insulator's, and that for electrons is the insulator's conduction edge less the channel's. By our own rule, the glass's valence edge passes over one filled level for every 20 anions, which in oxides usually puts it 0.2 to 0.7 eV under the highest, and with nitrogen can put it further. Its conduction edge passes over up to as many empty levels that are spread over fewer than ten atoms.", "run_times": ["r²SCAN and HSE06 on the channel's crystal (8 atoms): 8 s on 16 vCPUs (Intel Xeon).", "melt, quench and vibrations of the glass with PET-MAD, 6 runs (100 atoms): 2,043 to 2,118 s each on 4 vCPUs (AMD EPYC).", "r²SCAN relaxation of the glass in the DFT code, 6 runs (100 atoms): 109 to 695 s each on 16 vCPUs (AMD EPYC, Intel Xeon).", "levels of the glass in the DFT code, once with HSE06 and twice with dielectric-dependent PBE0, 6 runs (100 atoms): 292 to 590 s each on 16 vCPUs (AMD EPYC, Intel Xeon).", "melt and quench of the insulator on the channel with PET-MAD, 10 runs (270 atoms): 639 to 3,447 s each on 16 vCPUs (AMD EPYC, Intel Xeon).", "r²SCAN relaxation of the stack in the DFT code, 10 runs (366 atoms): 250 to 533 s each on 16 vCPUs (AMD EPYC, Intel Xeon)."]}